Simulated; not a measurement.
{"formula": "Ag4Au4In3", "space_group": "Immm", "property": "Bader charges", "method": {"name": "r²SCAN, with Bader's analysis of the density", "program": "our DFT code", "known_error": "In our tests on over 100 crystals, our DFT code's and VASP's mean charges of an element differed by 0.01 e in the median, and by about 0.3 e at most, in perchlorates, where our DFT code's match a calculation with all the electrons."}, "notes": ["Sites are numbered by element in the order of the structure's list, and are given only where an element's atoms differ by 0.05 e or more.", "A Bader charge is not an oxidation state: in a salt it's usually smaller, and in an alloy it also counts how the atoms share the space.", "Our own script averages the atoms' charges, and gives any maximum of the density on a bond between two like atoms of a non-metal or metalloid to those atoms.", "Electrons between the atoms, as in an electride, count as an atom's unless the density has a maximum there.", "The values leave out spin–orbit coupling."], "structure": {"cell": {"a": 3.485, "b": 3.706, "c": 32.132}, "sites": [["Ag", "4i", 0, 0, 0.0901], ["Ag", "4i", 0, 0, 0.2713], ["Au", "4i", 0, 0, 0.1819], ["Au", "4i", 0, 0, 0.4535], ["In", "2a", 0, 0, 0], ["In", "4i", 0, 0, 0.3622]], "relaxed_in": "r²SCAN", "starting_structure": "a calculated one from the Alexandria database"}, "values": {"mean_charges_e": {"Ag": 0.04, "Au": -0.58, "In": 0.71}, "charges_of_unlike_sites_e": {"Ag1": -0.01, "Ag2": 0.1, "In1": 0.78, "In2": 0.68}, "mean_basin_volumes_Å3": {"Ag": 17.5, "Au": 21.6, "In": 17.0}}, "ground_state": {"method": "r²SCAN", "program": "our DFT code", "energy_above_hull_meV_per_atom": 69, "magnetic_order": "none"}, "notes_on_the_results": {"notes": ["The remaining notes are on the crystal's structure and ground state.", "The crystal's relaxation began in space group C2/m with 11 atoms in the primitive cell, and ended within 0.03 Å of the higher symmetry of space group Immm."]}, "run_times": {"this_property": ["Our DFT code, r²SCAN single point with Bader charges (11 atoms, 400 k-points): 71 s on 4 vCPUs (Intel Xeon)."]}}